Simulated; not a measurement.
{"formula": "Na2Ga2O2SeS", "space_group": "Pm", "property": "Bader charges", "method": {"name": "r²SCAN, with Bader's analysis of the density", "program": "our DFT code", "known_error": "In our tests on over 100 crystals, our DFT code's and VASP's mean charges of an element differed by 0.01 e in the median, and by about 0.3 e at most, in perchlorates, where our DFT code's match a calculation with all the electrons."}, "notes": ["Sites are numbered by element in the order of the structure's list, and are given only where an element's atoms differ by 0.05 e or more.", "A Bader charge is not an oxidation state: in a salt it's usually smaller, and in an alloy it also counts how the atoms share the space.", "Our own script averages the atoms' charges, and gives any maximum of the density on a bond between two like atoms of a non-metal or metalloid to those atoms.", "The remaining notes are on the crystal's structure and ground state.", "The gap in r²SCAN is typically 20 to 30% too narrow, by our tests."], "values": {"mean_charges_e": {"Na": 0.87, "Ga": 1.59, "O": -1.36, "Se": -1.05, "S": -1.15}, "charges_of_unlike_sites_e": {"Ga1": 1.54, "Ga2": 1.64}, "mean_basin_volumes_Å3": {"Na": 9.6, "Ga": 11.2, "O": 17.9, "Se": 39.1, "S": 35.8}}, "structure": {"cell": {"a": 5.647, "b": 3.734, "c": 7.25, "beta": 90.12}, "sites": [["Na", "1a", 0, 0, 0], ["Na", "1a", 0.4884, 0, 0.5726], ["Ga", "1b", 0.0819, 0.5, 0.3967], ["Ga", "1b", 0.581, 0.5, 0.1628], ["O", "1b", 0.4102, 0.5, 0.3783], ["O", "1b", 0.9106, 0.5, 0.1816], ["Se", "1a", 0.9819, 0, 0.5898], ["S", "1a", 0.4911, 0, 0.9889]], "relaxed_in": "r²SCAN", "starting_structure": "a calculated one from the Open Quantum Materials Database"}, "ground_state": {"method": "r²SCAN", "program": "our DFT code", "energy_above_hull_meV_per_atom": 9, "magnetic_order": "none"}, "run_times": {"this_property": ["Our DFT code, r²SCAN single point with Bader charges (8 atoms, 240 k-points): 25 s on 4 vCPUs (Intel Xeon)."]}}